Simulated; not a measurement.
{"formula": "MgZr3Pd4", "space_group": "I4/mmm", "property": "magnetic moments under pressure", "method": {"name": "r²SCAN, from cells of slightly less and more volume with the shape and atoms relaxed, at 0 K", "program": "dft", "known_error": "In our tests of r²SCAN on three strongly magnetic metals, the net moment's fall with pressure was within 12% of the measured one in two of them, but three times too small in YFe₂, and in 29 crystals whose d ln m/d ln V was 1 or more, another meta-GGA found no magnetic order in half, and typically differed by a factor of two in the rest."}, "caution": "Some of these results are doubtful; see the notes after them.", "structure": {"cell": {"a": 4.507, "c": 14.111}, "sites": [["Mg", "2a", 0, 0, 0], ["Zr", "2b", 0, 0, 0.5], ["Zr", "4e", 0, 0, 0.2411], ["Pd", "8g", 0, 0.5, 0.1169]], "relaxed_in": "r²SCAN", "starting_structure": "a calculated one from the Alexandria database"}, "values": {"log_moment_slope_with_log_volume": null, "hydrostatic_bulk_modulus_GPa": 133}, "ground_state": {"method": "r²SCAN", "program": "dft", "energy_above_hull_meV_per_atom": 65, "magnetic_order": "antiferromagnetic", "kind_of_order_is_decided_in_this_method": false}, "notes_on_the_results": {"notes": ["With 2% less and more volume (steps of 0.02 in ln V), and the shape and atoms relaxed, in the same magnetic order, the pressure changes by +2.77 and −2.57 GPa, which is a bulk modulus of 133 GPa. Each 1% of volume changes a by 0.45% and c by 0.11%.", "The integral of the spin density's size, which is 0.14 μB per atom, changes by −2.81% when squeezed and by +0.48% when stretched. Those make no single slope, as where the spin state changes. The squeezed side alone gives a d ln m/d ln V of 1.41 and the stretched side 0.24, and neither counts as a result.", "The remaining notes are on the crystal's structure and ground state.", "The magnetic order is undecided, since the lowest states are too close to rank with confidence. DFT often gives a metal weak moments that the real one lacks, so this one's may not be real."]}, "run_times": {"this_property": ["r²SCAN relaxation in a fixed cell, 5 runs (16 atoms, 324 k-points, spin-polarised): from 26 s (1 step) to 71 s (3 steps) on 16 vCPUs, summing to 4.3 min."]}}